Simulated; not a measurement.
{"formula": "CsAgBeF4", "space_group": "P2_1/m", "property": "effective masses", "method": {"name": "r²SCAN without spin–orbit coupling or phonons, as the bare bands' conductivity masses, averaged over each edge's carriers at 300 K", "program": "The DFT code and BoltzTraP2 26.3.1", "known_error": "We have no test on bands as narrow as its holes', whose masses depend strongly on the functional, and whose real carriers often hop as small polarons, while in our tests the electrons' masses of 12 semiconductors were 8% off HSE06's."}, "notes": ["A carrier's mass is the harmonic mean over directions.", "The distance to the next band is the least at one k-point, among the states within 0.1 eV of the edge.", "Spin–orbit coupling splits a degenerate valence top, and can make the holes' density-of-states mass lighter.", "Values are capped at 50 mₑ. A heavier mass is only rough, and the interpolation's noise can make it far too light.", "Coordinates of k are in the reciprocal axes of the conventional cell.", "The remaining notes are on the crystal's structure and ground state.", "r²SCAN puts Cu's and Ag's filled d levels too high, so such a compound's gap is typically 1 to 2 eV too narrow, and can close."], "values": {"electron_mass_mₑ": 0.71, "electron_masses_by_direction_mₑ": {"at 9° from a": 0.61, "along b": 0.67, "at 9° from the normal to the ab plane": 0.89}, "electron_density_of_states_mass_mₑ": 0.7, "effective_density_of_conduction_states_at_300_K_per_cm3": 1.5e+19, "conduction_bottom_at": "Γ", "distance_to_the_next_conduction_band_eV": 3.02, "hole_mass_mₑ": 3.3, "hole_masses_by_direction_mₑ": {"along a": 1.1, "along b": 43, "normal to the ab plane": "over 50"}, "hole_density_of_states_mass_mₑ": 14, "effective_density_of_valence_states_at_300_K_per_cm3": 1.3e+21, "valence_top_at": "zone-boundary point k = (0.5, 0.5, 0)", "distance_to_the_next_valence_band_eV": 0.0}, "structure": {"cell": {"a": 5.132, "b": 5.587, "c": 7.928, "beta": 97.2}, "sites": [["Cs", "2e", 0.2402, 0.25, 0.1212], ["Ag", "2e", 0.8202, 0.25, 0.4892], ["Be", "2e", 0.3521, 0.25, 0.6931], ["F", "2e", 0.3054, 0.25, 0.4945], ["F", "2e", 0.6515, 0.25, 0.7526], ["F", "4f", 0.2268, 0.021, 0.7583]], "relaxed_in": "r²SCAN", "starting_structure": "a calculated one from the Alexandria database"}, "ground_state": {"method": "r²SCAN", "program": "dft", "energy_above_hull_meV_per_atom": 1, "magnetic_order": "none"}, "notes_on_the_results": {"notes": ["Holes, whose edge lies at the zone-boundary point k = (0.5, 0.5, 0): 1.12 mₑ along a, 42.7 along b and 2700 normal to the ab plane, with a harmonic mean of 3.26. Their density-of-states mass, with all bands and valleys, is 13.8 mₑ. Two bands meet at the edge, to within 5 meV."]}, "run_times": {"this_property": ["r²SCAN single point with band energies, 5 runs (14 atoms, 40 k-points): from 9 s (bands at 73 k-points) to 16 s (bands at 320 k-points) on 16 vCPUs, summing to 56 s.", "BoltzTraP2, band interpolation and Boltzmann transport (14 atoms, 5 bands, 586 irreducible k-points): 6 s on 4 vCPUs (AMD EPYC).", "Together these used 15 vCPU-minutes."]}}